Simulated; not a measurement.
{"formula": "Ce3Rh2Si2", "space_group": "Pbcm", "property": "Bader charges", "method": {"name": "r²SCAN, with Bader's analysis of the density", "program": "our DFT code", "known_error": "In our tests on over 100 crystals, our DFT code's and VASP's mean charges of an element differed by 0.01 e in the median, and by about 0.3 e at most, in perchlorates, where our DFT code's match a calculation with all the electrons."}, "notes": ["Sites are numbered by element in the order of the structure's list, and are given only where an element's atoms differ by 0.05 e or more.", "A Bader charge is not an oxidation state: in a salt it's usually smaller, and in an alloy it also counts how the atoms share the space.", "Our own script averages the atoms' charges, and gives any maximum of the density on a bond between two like atoms of a non-metal or metalloid to those atoms.", "Electrons between the atoms, as in an electride, count as an atom's unless the density has a maximum there.", "The remaining notes are on the crystal's structure and ground state.", "r²SCAN leaves the 4f electron of trivalent Ce at the Fermi level, which can make an insulator a metal. A partly filled 4f shell has several states in r²SCAN, and a calculation can end in one that is up to 0.1 eV per atom above the lowest.", "r²SCAN can give a metal moments that are too large, or that the real one lacks, and can choose the wrong order."], "structure": {"cell": {"a": 5.644, "b": 7.991, "c": 13.157}, "sites": [["Ce", "4d", 0.1434, 0.2479, 0.25], ["Ce", "8e", 0.3552, 0.6064, 0.5989], ["Rh", "8e", 0.1234, 0.537, 0.0909], ["Si", "4c", 0.1412, 0.25, 0], ["Si", "4d", 0.3491, 0.6017, 0.25]], "relaxed_in": "r²SCAN", "starting_structure": "a calculated one from the Materials Project"}, "values": {"mean_charges_e": {"Ce": 1.28, "Rh": -1.14, "Si": -0.78}, "charges_of_unlike_sites_e": {"Si1": -0.51, "Si2": -1.06}, "mean_basin_volumes_Å3": {"Ce": 21.4, "Rh": 20.9, "Si": 21.2}}, "ground_state": {"method": "r²SCAN", "program": "our DFT code", "energy_above_hull_meV_per_atom": 0, "magnetic_order": "antiferromagnetic"}, "run_times": {"this_property": ["Our DFT code, r²SCAN single point with Bader charges, with its SCF unconverged (28 atoms, 150 k-points, spin-polarised): 20 min on 16 vCPUs (AMD EPYC).", "Our DFT code, r²SCAN single point with Bader charges (28 atoms, 150 k-points, spin-polarised): 35 min on 32 vCPUs (AMD EPYC).", "Together these used 24 vCPU-hours."]}}